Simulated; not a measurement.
{"formula": "Cu2CdSiS4", "space_group": "Pmn2_1", "property": "relaxed structure and ground state", "method": {"name": "SCAN", "program": "VASP 6.6.1", "in_general": "The crystal is relaxed with density functional theory in VASP, a plane-wave PAW code, using SCAN, a meta-GGA functional, with spin. DFT starts from a learned potential's guess (PET-MAD or PET-OMat) where that lies near the starting structure, and from the starting structure too where the guess goes far. A few collinear magnetic orders are tried wherever a moment survives, and the relaxation keeps the starting symmetry unless such an order lowers it. All this is at 0 K, for perfectly ordered crystals, without zero-point energy, spin–orbit coupling, a Hubbard U or long-range dispersion forces. VASP gives the energies, forces and stresses, and our own optimiser moves the atoms and the cell, with the stress corrected for the finite cutoff."}, "structure": {"cell": {"a": 7.591, "b": 6.427, "c": 6.224}, "sites": [["Cu", "4b", 0.2481, 0.175, 0], ["Cd", "2a", 0, 0.3466, 0.4977], ["Si", "2a", 0, 0.6807, 0.9938], ["S", "2a", 0, 0.3584, 0.9045], ["S", "2a", 0, 0.7083, 0.3371], ["S", "4b", 0.2241, 0.8407, 0.8655]], "relaxed_in": "SCAN", "starting_structure": "a calculated one from the Materials Project", "before_relaxation": {"space_group": "Pmn2_1", "cell": {"a": 7.661, "b": 6.495, "c": 6.284}, "sites": [["Cu", "4b", 0.2482, 0.1756, 0], ["Cd", "2a", 0, 0.349, 0.497], ["Si", "2a", 0, 0.6812, 0.993], ["S", "2a", 0, 0.3594, 0.9047], ["S", "2a", 0, 0.7099, 0.3356], ["S", "4b", 0.2239, 0.8411, 0.8655]]}}, "values": {"volume_Å3_per_atom": 18.98, "density_g_per_cm3": 4.33, "formation_energy_eV_per_atom": -0.632, "band_gap_eV": 1.41, "least_direct_gap_eV": 1.41, "magnetic_order": "none"}, "notes_on_the_results": {"notes": ["Relaxed Cu₂CdSiS₄: space group Pmn2_1, 16 atoms in the primitive cell, 18.98 Å³ per atom, 4.33 g/cm³", "Neighbours: Cu has 4 S (2 at 2.29, 1 at 2.30 and 1 at 2.31 Å) [CuS₄ tetrahedron, angles 102 to 114°]. Cd has 4 S (2 at 2.53 and 2 at 2.55 Å) [CdS₄ tetrahedron]. Si has 4 S (3 at 2.14 and 1 at 2.15 Å) [SiS₄ tetrahedron, angles 105 to 112°]. S1 has 1 Si at 2.15 Å, 2 Cu at 2.30 Å and 1 Cd at 2.53 Å. S2 has 1 Si at 2.14 Å, 2 Cu at 2.29 Å and 1 Cd at 2.53 Å. S3 has 1 Si at 2.14 Å, 2 Cu at 2.29 and 2.31 Å and 1 Cd at 2.55 Å. The shortest Cu–Cd distance is 3.62 Å, Cu–Si 3.69 Å, Cd–Si 3.76 Å and Cu–Cu 3.77 Å.", "Formation energy: −0.632 eV per atom, from fcc Cu (space group Fm-3m), hcp Cd (space group P6_3/mmc), Si (space group Fd-3m) and orthorhombic S₈ (space group Fddd).", "Magnetism: no moments survive from a start with parallel spins.", "Band gap (SCAN): 1.41 eV, direct, at Γ."]}, "run_times": {"this_calculation": ["VASP, SCAN single point (16 atoms, 3×3×3 k-mesh, spin-polarised, light settings): 4.4 min on 4 vCPUs (AMD EPYC).", "VASP, SCAN single point (16 atoms, 72 k-points): 8.4 min on 16 vCPUs (AMD EPYC).", "The learned potential PET-OMat, finite-difference Hessian to precondition DFT's relaxation (16 atoms): 9 s on 4 vCPUs (Intel Xeon).", "VASP, SCAN relaxation (16 atoms, 3×3×3 k-mesh, 3 steps): 5.2 min on 16 vCPUs (AMD EPYC).", "VASP, SCAN single point with band energies (16 atoms, 36 k-points, bands at 76 k-points): 12 min on 16 vCPUs (AMD EPYC).", "Together these used 7.2 vCPU-hours."]}}